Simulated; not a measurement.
{"formula": "V5CAs3", "space_group": "P6_3/mcm", "property": "magnetic moments under pressure", "method": {"name": "r²SCAN, from cells of slightly less and more volume with the shape and atoms relaxed, at 0 K", "program": "dft", "known_error": "In our tests of r²SCAN on three strongly magnetic metals, the net moment's fall with pressure was within 12% of the measured one in two of them, but three times too small in YFe₂, and in 29 crystals whose d ln m/d ln V was 1 or more, another meta-GGA found no magnetic order in half, and typically differed by a factor of two in the rest."}, "notes": ["The remaining notes are on the crystal's structure and ground state.", "r²SCAN can give a metal moments that are too large, or that the real one lacks, and can choose the wrong order."], "caution": "Some of these results are doubtful; see the notes after them.", "values": {"log_moment_slope_with_log_volume": 10.1, "hydrostatic_bulk_modulus_GPa": 151}, "structure": {"cell": {"a": 7.119, "c": 5.237}, "sites": [["V", "4d", "1/3", "2/3", 0], ["V", "6g", 0.2235, 0, 0.25], ["C", "2b", 0, 0, 0], ["As", "6g", 0.5975, 0, 0.25]], "relaxed_in": "r²SCAN", "starting_structure": "a calculated one from the Materials Project"}, "ground_state": {"method": "r²SCAN", "program": "dft", "energy_above_hull_meV_per_atom": 134, "magnetic_order": "antiferromagnetic"}, "notes_on_the_results": {"notes": ["With 2% less and more volume (steps of 0.02 in ln V), and the shape and atoms relaxed, in the same magnetic order, the pressure changes by +3.20 and −2.83 GPa, which is a bulk modulus of 151 GPa. Each 1% of volume changes a by 0.30% and c by 0.40%.", "The integral of the spin density's size, which is 0.40 μB per atom, changes by −21.46% when squeezed and by +18.93% when stretched, so d ln m/d ln V is 10.10.", "Its elastic constants didn't settle whether the structure is mechanically stable, and these results are for it with its symmetry kept."]}, "run_times": {"this_property": ["r²SCAN relaxation in a fixed cell, 5 runs (18 atoms, 480 k-points, spin-polarised): from 68 s (1 step) to 3.5 min (4 steps) on 16 vCPUs (AMD EPYC), summing to 9.7 min."]}}